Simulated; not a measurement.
{"film": "amorphous InGaZnO₄", "guest": "K", "charge": "+1", "method": "Plane-wave PAW DFT in our DFT code, at Γ, in fixed periodic cells with one added atom of the guest. Many starts were proposed by a learned potential, and r²SCAN found every structure here, with a cutoff of 330 eV, coarse grids and a held total spin. Energies are single points at those structures, with a free spin and the program's search for lower electronic states, in r²SCAN, r²SCAN+rVV10 and PBEsol at 570 eV, and in HSE06 and DD-PBE0 at 510 eV. (The cutoffs are smooth, and the program's warnings quote their upper ends, 10% higher.) Another method may prefer another site, spin or path than r²SCAN's. DD-PBE0 is PBE0 with 1/ε∞ of exact exchange, here 0.25. A full shell with a wide gap was tested for a magnetic state only in r²SCAN. There is no spin–orbit coupling, and no thermal or zero-point term. A cell's highest filled and lowest empty Kohn–Sham levels are given where they lie at the guest, shifted for its images, which can put them outside the gap.", "cells": "The film is modelled by 6 periodic cells, with no surface, which were chosen from 8 for a low energy and a wide gap. First the learned potential PET-MAD-S 1.6 quenched them from the melt at a median rate of about 60 K/ps, with springs to keep hot anions from pairing. r²SCAN, in an earlier build of our DFT code, then aged each by keeping whichever of over 100 local disturbances lowered it, and r²SCAN+rVV10 relaxed it to zero stress. This record uses 3 of them.", "check_against_measurements": "This film and charge haven't been checked. In the method's main check, which it missed, singly charged ions' barriers in SiO₂ and As₂Se₃ were about a quarter too low. Six looser comparisons were from 56% too low to 31% too high, and four disputed or doubtful measurements were missed by factors of 2 to 9.", "known_errors": "Cells' barriers scatter by a median 21% of their mean. A missed chain leaves a barrier too high, and a missed site too low. Searched twice as hard from another seed, 11 barriers under 2.8 eV moved by a mean of 7% (37% at worst). Higher ones are usually too high: 11 moved by a mean of 12% (39% at worst), mostly downwards. The RPA, at r²SCAN's structures, differed from 113 full shells' barriers by a mean of 4%, and VASP's r²SCAN from 14 barriers by 1%. In cells four times as large, 9 barriers at charge +1 moved by a mean of 1.4%, and 3 other saddles weren't found again. Real films have rarer and deeper traps, and other defects, than a few small cells do.", "film_alone": {"atoms_in_a_cell": {"Ga": 15, "In": 15, "O": 60, "Zn": 15}, "density_g_per_cm3": 6.12, "r²SCAN_permittivity_at_Γ_as_a_median_of_three_cells": {"static": 12.6, "optical": 3.97}, "gap_at_Γ_eV": {"r²SCAN": 1.51, "r²SCAN+rVV10": 1.47, "PBEsol": 0.96, "HSE06": 2.66, "DD-PBE0": 3.38}}, "definitions": "A cell's barrier is the highest top on the lowest chain of hops found that takes the guest from its lowest site to a site at least 10 Å away, and counts from the lowest site. The search, in r²SCAN, pulled the guest from the low sites in many directions, ran elastic bands between some of them, converged the saddles that mattered, and relaxed to both sides of each. The other methods were run only at the first site and r²SCAN's one or two highest tops, so they can miss their own highest. It's that atom's own barrier, with no field and no other defect. The charge is the whole cell's, and the barrier has no correction for its images. The film's strain energy is that of its atoms as they stand, with the guest taken away, over the untouched film. Its lasting change compares the last site with the first, each emptied and relaxed. Two of the film's atoms count as bonded up to 0.33 Å over their covalent radii's sum, unless both are Si, Ge, B or P and they share two or more N, O or C neighbours. A bond is listed as broken or made only if their distance also changes by over 0.5 Å, and a metal's contacts with metals, Si or Ge aren't listed.", "this_charge's_mean_energy_over_the_stablest_at_mid-gap_eV": {"r²SCAN": 0.0, "HSE06": 0.0}, "mean_barrier_eV": {"r²SCAN": 2.88, "r²SCAN+rVV10": 2.88, "PBEsol": 2.68, "HSE06": 2.92, "DD-PBE0": 2.91}, "methods_spread_percent_of_r²SCAN's": 8, "methods_agree_on_the_cells'_order": true, "rates": {"about": "log₁₀ of the rate a second of such a move, from each method's mean barrier, with an assumed prefactor of 10¹³ a second, no field, and the film and the charge unchanged. An error of 0.2 eV is 1.5 powers of ten at 400 °C.", "100 °C": {"r²SCAN": -25.9, "r²SCAN+rVV10": -25.9, "PBEsol": -23.2, "HSE06": -26.4, "DD-PBE0": -26.3, "r²SCAN's_slowest_and_fastest_cells": [-33.8, -21.5]}, "400 °C": {"r²SCAN": -8.6, "r²SCAN+rVV10": -8.6, "PBEsol": -7.1, "HSE06": -8.9, "DD-PBE0": -8.8, "r²SCAN's_slowest_and_fastest_cells": [-12.9, -6.1]}}, "by_cell": {"cell 1": {"search": "4 paths that a learned potential proposed, 417 pulls and 35 bands met 93 sites and 32 converged saddles, in 11,463 force calls, of which the last 3,771 gained little or nothing.", "barrier_eV": {"r²SCAN": 2.61, "r²SCAN+rVV10": 2.59, "PBEsol": 2.42, "HSE06": 2.72, "DD-PBE0": 2.72, "RPA on r²SCAN's orbitals, at Γ only, with a screening cutoff of 400 eV": 2.76}, "r²SCAN": {"lowest_site": {"film's_bonds_changed": {"broken": {"In–O": 3}, "made": {"In–O": 3}}, "neighbours_Å": "O 2.56, O 2.57, O 2.57, O 2.72, O 2.90, O 2.94, O 2.94, O 3.10", "guest's_Bader_charge_e": 0.83, "cell's_moment_μB": 0, "film's_strain_energy_eV": 1.26}, "highest_top": {"distance_from_the_lowest_site_Å": 6.3, "film's_bonds_changed_since_then": {"broken": {"Ga–O": 1, "In–O": 4, "Zn–O": 4}, "made": {"Ga–O": 1, "In–O": 3, "Zn–O": 4}}, "guest's_Bader_charge_e": 0.77, "cell's_moment_μB": 0, "film's_strain_energy_eV": 2.07}, "hops": [{"top_eV": 1.12, "next_site_eV": 0.12, "neighbours_there_Å": "O 2.51, O 2.54, O 2.67, O 2.69, O 2.79, O 2.94, Ga 2.95, O 3.03, In 3.06, O 3.18", "guest_moves_Å": 0.5, "film's_largest_move_Å": 2.4, "lesser_sites_passed": 2}, {"top_eV": 1.85, "neighbours_at_the_top_Å": "O 2.37, O 2.50, O 2.56, O 2.63, O 2.64, Zn 2.83, O 2.90, In 3.03, O 3.05, O 3.15", "next_site_eV": 1.27, "neighbours_there_Å": "O 2.45, O 2.54, O 2.54, O 2.57, O 2.57, O 2.62, O 3.24", "guest_moves_Å": 3.4, "film's_largest_move_Å": 2.3, "lesser_sites_passed": 1}, {"top_eV": 1.54, "next_site_eV": 0.92, "guest_moves_Å": 0.1, "film's_largest_move_Å": 1.6}, {"top_eV": 2.61, "next_site_eV": 1.74, "neighbours_there_Å": "O 2.52, O 2.54, O 2.54, O 2.65, O 2.73, O 2.82, O 2.92, Ga 2.96, O 3.12", "guest_moves_Å": 6.2, "film's_largest_move_Å": 2.9, "lesser_sites_passed": 6}, {"top_eV": 2.21, "next_site_eV": 1.68, "guest_moves_Å": 1.8, "film's_largest_move_Å": 1.3}], "film's_bonds_changed_at_the_end": {"broken": {"Ga–O": 3, "In–O": 6, "Zn–O": 5}, "made": {"Ga–O": 3, "In–O": 5, "Zn–O": 5}}, "lasting_change_in_the_film_eV": 1.11}}, "cell 2": {"search": "9 paths that a learned potential proposed, 379 pulls and 20 bands met 158 sites and 49 converged saddles, in 18,478 force calls, of which the last 2,212 gained little or nothing.", "barrier_eV": {"r²SCAN": 2.55, "r²SCAN+rVV10": 2.57, "PBEsol": 2.4, "HSE06": 2.59, "DD-PBE0": 2.58}, "r²SCAN": {"lowest_site": {"film's_bonds_changed": {"broken": {"Zn–O": 8}, "made": {"Zn–O": 8}}, "neighbours_Å": "O 2.42, O 2.58, O 2.66, O 2.67, O 2.68, O 2.85, Zn 2.92, O 3.07, O 3.11", "guest's_Bader_charge_e": 0.81, "cell's_moment_μB": 0, "film's_strain_energy_eV": 1.29}, "highest_top": {"distance_from_the_lowest_site_Å": 4.3, "film's_bonds_changed_since_then": {"broken": {"In–O": 3, "Zn–O": 12}, "made": {"Ga–O": 1, "In–O": 3, "Zn–O": 10}}, "guest's_Bader_charge_e": 0.78, "cell's_moment_μB": 0, "film's_strain_energy_eV": 2.75}, "hops": [{"neighbours_at_the_top_Å": "O 2.48, O 2.58, O 2.65, O 2.66, O 2.75, O 2.82, Zn 2.90, Zn 2.91, O 2.96, O 3.08", "neighbours_there_Å": "O 2.50, O 2.61, O 2.63, O 2.65, O 2.74, O 2.78, Zn 2.83, Zn 2.89, Zn 3.02, O 3.02, In 3.10, O 3.21", "guest_moves_Å": 1.1, "film's_largest_move_Å": 3.3, "lesser_sites_passed": 4}, {"neighbours_there_Å": "O 2.42, O 2.47, O 2.52, O 2.54, O 2.62, O 2.65, Ga 2.86, O 3.00, O 3.02", "guest_moves_Å": 5.0, "film's_largest_move_Å": 2.6, "lesser_sites_passed": 2}, {"neighbours_at_the_top_Å": "O 2.44, O 2.51, O 2.63, O 2.66, Zn 2.74, O 2.76, O 2.77, O 2.85, Ga 2.86, In 2.88, O 3.13", "neighbours_there_Å": "O 2.46, O 2.48, O 2.50, O 2.69, Zn 2.72, O 2.73, O 2.81, O 2.93, O 2.97", "guest_moves_Å": 3.1, "film's_largest_move_Å": 1.9, "lesser_sites_passed": 6}, {"guest_moves_Å": 0.8, "film's_largest_move_Å": 3.1}, {"neighbours_at_the_top_Å": "O 2.45, O 2.45, O 2.56, O 2.59, O 2.62, Zn 2.66, O 2.96, O 2.97, O 3.01", "neighbours_there_Å": "O 2.49, O 2.51, O 2.51, O 2.61, O 2.66, O 2.71, O 2.86, Zn 2.91, O 2.98", "guest_moves_Å": 1.6, "film's_largest_move_Å": 2.0}, {"neighbours_there_Å": "O 2.52, O 2.52, O 2.60, O 2.61, O 2.69, O 2.82, Zn 2.92, O 3.01, O 3.24", "guest_moves_Å": 0.5, "film's_largest_move_Å": 1.2, "lesser_sites_passed": 2}], "film's_bonds_changed_at_the_end": {"broken": {"Ga–O": 2, "In–O": 7, "Zn–O": 13}, "made": {"Ga–O": 1, "In–O": 10, "Zn–O": 11}}, "lasting_change_in_the_film_eV": -0.31}}, "cell 3": {"search": "4 paths that a learned potential proposed, 280 pulls and 12 bands met 95 sites and 19 converged saddles, in 10,531 force calls, of which the last 4,779 gained little or nothing.", "barrier_eV": {"r²SCAN": 3.46, "r²SCAN+rVV10": 3.47, "PBEsol": 3.21, "HSE06": 3.44, "DD-PBE0": 3.43}, "r²SCAN": {"lowest_site": {"film's_bonds_changed": {"broken": {"Ga–O": 3, "Zn–O": 6}, "made": {"Ga–O": 5, "Zn–O": 5}}, "neighbours_Å": "O 2.58, O 2.72, O 2.73, O 2.74, O 2.85, O 2.85, Zn 3.00, Ga 3.02, O 3.14", "guest's_Bader_charge_e": 0.85, "cell's_moment_μB": 0}, "highest_top": {"distance_from_the_lowest_site_Å": 4.0, "film's_bonds_changed_since_then": {"broken": {"Ga–O": 6, "Zn–O": 6}, "made": {"Ga–O": 4, "Zn–O": 9}}, "guest's_Bader_charge_e": 0.79, "cell's_moment_μB": 0, "film's_strain_energy_eV": 2.99}, "hops": [{"top_eV": 1.87, "neighbours_at_the_top_Å": "O 2.57, O 2.68, O 2.76, O 2.90, O 2.92, O 3.00, O 3.05", "next_site_eV": 0.38, "neighbours_there_Å": "O 2.51, O 2.58, O 2.63, O 2.73, O 2.88, Zn 2.95, O 3.00, O 3.15, O 3.19", "guest_moves_Å": 1.1, "film's_largest_move_Å": 3.9, "lesser_sites_passed": 2}, {"top_eV": 3.46, "next_site_eV": 1.94, "neighbours_there_Å": "O 2.40, O 2.49, O 2.58, O 2.60, O 2.65, Ga 2.73, O 2.79, Zn 2.93, O 3.01, O 3.11, O 3.20", "guest_moves_Å": 5.0, "film's_largest_move_Å": 0.5}, {"top_eV": 3.33, "neighbours_at_the_top_Å": "O 2.27, O 2.41, O 2.46, O 2.54, Ga 2.57, O 2.65, In 2.85, O 3.19", "next_site_eV": 1.8, "guest_moves_Å": 3.8, "film's_largest_move_Å": 1.1, "lesser_sites_passed": 1}, {"top_eV": 2.96, "next_site_eV": 2.44, "guest_moves_Å": 0.5, "film's_largest_move_Å": 1.2, "lesser_sites_passed": 3}, {"top_eV": 3.35, "neighbours_at_the_top_Å": "O 2.35, O 2.40, O 2.56, O 2.63, O 2.65, In 2.66, O 2.88, O 2.92", "next_site_eV": 2.37, "guest_moves_Å": 2.4, "film's_largest_move_Å": 1.9, "lesser_sites_passed": 1}, {"top_eV": 2.88, "next_site_eV": 2.87, "neighbours_there_Å": "O 2.44, O 2.49, O 2.56, O 2.60, Zn 2.65, Zn 2.87, O 2.89, O 2.91, O 3.12", "guest_moves_Å": 1.5, "film's_largest_move_Å": 1.2, "lesser_sites_passed": 1}], "film's_bonds_changed_at_the_end": {"broken": {"Ga–O": 5, "In–O": 2, "Zn–O": 7}, "made": {"Ga–O": 4, "Zn–O": 8}}, "lasting_change_in_the_film_eV": -0.38}}}, "doubts": ["Some of these results are doubtful; see the notes after them."], "notes_on_the_results": {"doubts": ["In cell 1 the guest leaves the film damaged, so a lower way probably exists, which may be a collective one."]}, "run_times": ["further relaxations at one charge, in r²SCAN at the searches' cutoff, in our DFT code, 3 runs (106 atoms): 1,155 to 1,491 s each on 8 vCPUs (AMD EPYC, Intel Xeon).", "a stretch of the search for hops, in r²SCAN at the searches' cutoff, in our DFT code, 14 runs (106 atoms): 589 to 7,884 s each on 8 vCPUs (AMD EPYC, Intel Xeon).", "searches for saddles and their ends with a learned potential, and not DFT, 6 runs (106 atoms): 479 to 724 s each on one shared H100.", "saddles from proposed paths, in r²SCAN at the searches' cutoff, in our DFT code, 3 runs (106 atoms): 1,428 to 5,029 s each on 8 vCPUs (AMD EPYC, Intel Xeon).", "bands that could complete a lower chain, in r²SCAN at the searches' cutoff, in our DFT code, 3 runs (106 atoms): 30 to 64 s each on one H100.", "single points in r²SCAN, with the search for lower states, in our DFT code, 12 runs (105 to 106 atoms): 87 to 448 s each on 8 vCPUs (AMD EPYC, AMD EPYC 9755, Intel Xeon, Intel Xeon 6975P-C).", "single points in r²SCAN, then r²SCAN+rVV10, then PBEsol, with the search for lower states, in our DFT code, 8 runs (106 atoms): 75 to 174 s each on 8 vCPUs (AMD EPYC, Intel Xeon, Intel Xeon 6975P-C).", "single points in HSE06, then DD-PBE0, with the search for lower states, in our DFT code, 6 runs (106 atoms): 14 to 29 s each on one H200.", "relaxations of the film with the guest taken out, in r²SCAN at the searches' cutoff, in our DFT code, 3 runs (105 atoms): 127 to 310 s each on 4 vCPUs (AMD EPYC).", "single point with r²SCAN, then the RPA, in our DFT code, 2 runs (106 atoms): 33 to 34 s each on one H200.", "a stretch of the search for hops, in r²SCAN at the searches' cutoff, in our DFT code, 2 runs (106 atoms): 437 to 519 s each on one H100.", "single points in HSE06, then DD-PBE0, with the search for lower states, in our DFT code, 2 runs (106 atoms): 31 to 43 s each on one H100."]}